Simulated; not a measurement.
{"formula": "Y2Ni3PtGe4", "space_group": "P-4m2", "property": "relaxed structure and formation energy", "method": {"name": "r²SCAN", "program": "dft", "known_error": "On magnetic metals in our tests, it missed measured formation enthalpies by 0.08 eV per atom and volumes by 2% on average. Its competing phases and elements may have used any of our builds. Put on one zero, their energies agreed within 0.13 meV per atom in nine of ten, but about one magnetic run in fifty ended in another state."}, "notes": ["A learned potential took the relaxation's first steps, and DFT finished it. No distortion of lower symmetry was looked for, except any that an order of spins or orbitals brings, so the crystal may be unstable against one.", "The values with spin–orbit coupling rest on a further run, with no atom moved and the spins started along c. All the others leave it out.", "The hull is built from a list of measured and predicted phases of these elements, in the same method. Most of those were relaxed by a learned potential and then loosely by DFT, which in a few left the potential's cell as it was.", "In our tests the cohesive energies of 22 transition metals missed by 0.4 eV per atom on average, and a compound carries its elements' errors in proportion.", "The states at the Fermi level are averaged over about 0.1 eV.", "A label such as Ni1 counts that element's sites, in the structure's order.", "The formation energy is relative to hcp Y (ferromagnetic in r²SCAN, unlike the real metal; the moments lower that metal by about 40 meV per Y atom), ferromagnetic fcc Ni, fcc Pt and diamond Ge.", "Our list of phases has no other structure of this formula, so none was compared.", "r²SCAN can give a metal moments that are too large, or that the real one lacks, and can choose the wrong order."], "caution": "Some of these results are doubtful; see the notes after them.", "structure": {"cell": {"a": 4.068, "c": 9.845}, "sites": [["Y", "2g", 0, 0.5, 0.2558], ["Ni", "1a", 0, 0, 0], ["Ni", "2g", 0, 0.5, 0.6206], ["Pt", "1b", 0.5, 0.5, 0], ["Ge", "1c", 0.5, 0.5, 0.5], ["Ge", "1d", 0, 0, 0.5], ["Ge", "2g", 0, 0.5, 0.855]], "relaxed_in": "r²SCAN", "before_relaxation": {"source": "a calculated one from the Alexandria database", "space_group": "P-4m2", "cell": {"a": 4.129, "c": 9.816}, "sites": [["Y", "2g", 0, 0.5, 0.2547], ["Ni", "1a", 0, 0, 0], ["Ni", "2g", 0, 0.5, 0.6215], ["Pt", "1b", 0.5, 0.5, 0], ["Ge", "1c", 0.5, 0.5, 0.5], ["Ge", "1d", 0, 0, 0.5], ["Ge", "2g", 0, 0.5, 0.858]]}}, "values": {"formation_energy_eV_per_atom": -0.779, "energy_above_hull_meV_per_atom": 3, "cohesive_energy_eV_per_atom": 5.12, "band_gap_eV": 0.0, "states_at_fermi_level_per_eV_per_atom": 0.42, "unenhanced_sommerfeld_coefficient_mJ_per_K2_per_mol_of_atoms": 0.99, "density_g_per_cm3": 8.56, "volume_Å3_per_atom": 16.29, "magnetic_order": "ferromagnetic", "kind_of_order_is_decided_in_this_method": false, "net_moment_μB_per_formula_unit": 0.78, "formation_energy_with_spin_orbit_eV_per_atom": -0.775, "band_gap_with_spin_orbit_eV": 0.0, "states_at_fermi_level_with_spin_orbit_per_eV_per_atom": 0.42, "dimensions_of_bonding": 3, "is_polar": false, "nearest_neighbours_Å": {"Ni–Ge": 2.31, "Pt–Ge": 2.49, "Y–Ge": 3.08}, "neighbours": {"Y": "8 Ge (4 at 3.08 and 4 at 3.15 Å), 6 Ni (4 at 3.12 and 2 at 3.24 Å) and 2 Pt at 3.24 Å", "Ni1": "4 Ge at 2.49 Å, 4 Pt at 2.88 Å and 4 Y at 3.24 Å", "Ni2": "5 Ge (1 at 2.31 and 4 at 2.36 Å) and 4 Y at 3.12 Å", "Pt": "4 Ge at 2.49 Å, 4 Ni at 2.88 Å and 4 Y at 3.24 Å", "Ge1 and Ge2": "4 Ni at 2.36 Å, 4 Ge at 2.88 Å and 4 Y at 3.15 Å", "Ge3": "3 Ni (1 at 2.31 and 2 at 2.49 Å), 2 Pt at 2.49 Å and 4 Y at 3.08 Å"}, "shortest_distances_of_other_pairs_Å": {"Ni–Ni": 3.73}, "lowest_mixture_of_other_formulas": [{"formula": "YNi2Ge2", "space_group": "I4/mmm", "share_of_atoms": 0.5, "formation_energy_eV_per_atom": -0.717, "structure_is_from": "the Materials Project"}, {"formula": "YPtGe", "space_group": "Pmmn", "share_of_atoms": 0.3, "formation_energy_eV_per_atom": -1.237, "structure_is_by_analogy": true}, {"formula": "NiGe", "space_group": "Pnma", "share_of_atoms": 0.2, "formation_energy_eV_per_atom": -0.263, "structure_is_from": "the Materials Project"}], "energy_above_that_mixture_meV_per_atom": 3}, "notes_on_the_results": {"notes": ["The magnetic order is undecided, since the lowest states are too close to rank with confidence."]}, "run_times": {"relaxation_and_ground_state": ["The learned potential PET-OMat, first guess at the structure, which DFT may not use (10 atoms): 11 s on 4 vCPUs (AMD EPYC).", "r²SCAN single point, 9 runs: from 12 s (10 atoms, 196 k-points, light settings) to 54 s (20 atoms, 98 k-points, spin-polarised, light settings) on 4 vCPUs (AMD EPYC), summing to 3.8 min.", "r²SCAN single point, 5 runs (spin-polarised): from 18 s (20 atoms, 108 k-points, light settings) to 50 s (40 atoms, 72 k-points, light settings) on 16 vCPUs (AMD EPYC), summing to 2.6 min.", "r²SCAN relaxation (10 atoms, 256 k-points, spin-polarised, 5 steps): 19 s on 16 vCPUs (AMD EPYC).", "r²SCAN single point, 2 runs (20 atoms, spin-polarised, light settings): 67 s (108 k-points) and 92 s (128 k-points) on 16 vCPUs (AMD EPYC).", "r²SCAN single point with band energies (10 atoms, 576 k-points, bands at 148 k-points, spin-polarised): 30 s on 16 vCPUs (AMD EPYC).", "r²SCAN single point with density of states (10 atoms, 147 k-points, 1,176-point k-mesh for the density of states, spin-polarised): 22 s on 16 vCPUs (AMD EPYC).", "r²SCAN+SOC single point with density of states (10 atoms, 147 k-points, 1,176-point k-mesh for the density of states): 50 s on 16 vCPUs (AMD EPYC).", "Together these used 2.2 vCPU-hours."]}}